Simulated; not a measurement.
{"title": "On β-ZrF₄(100) with one added ZrF₄ unit, one Zr atom takes 2 OCH₃ in exchange for the surface's halide", "sort": "ligand exchange", "process": "A model of a step in thermal atomic layer etching. Materials and reagents are varied systematically, so this pair needn't be a known or workable etch.", "surface": "β-ZrF₄(100) with one added ZrF₄ unit. The reacting atom is the added Zr. As prepared it has 6 F as neighbours, of which 2 F are terminal. But the starting surface here is a rebuilt form that a search found, 0.06 eV below the prepared one in r²SCAN+rVV10, in which the Zr atom has 6 F as neighbours.", "notation": "Each energy is that of its equation's right side less the left, so it's negative where energy is released. What isn't in square brackets is a gas.", "series": [{"series": "On fluorides and fluorinated surfaces, a metal atom takes 2 OCH₃ in exchange for the surface's halide", "what_changes": "the surface", "here": "β-ZrF₄(100) with one added ZrF₄ unit"}, {"series": "On surfaces of ZrF₄, a metal atom takes 2 OCH₃ in exchange for the surface's halide", "what_changes": "the face or the site", "here": "β-ZrF₄(100) with one added ZrF₄ unit"}, {"series": "On β-ZrF₄(100) with one added ZrF₄ unit, one Zr atom takes 2 of an anionic ligand in exchange for the surface's halide", "what_changes": "the ligand", "here": "OCH₃"}, {"series": "On β-ZrF₄(100) with one added ZrF₄ unit, one Zr atom takes one OCH₃ after another", "what_changes": "their number", "here": 2}], "method": {"slab": "The slab was cut from the crystal, at r²SCAN+rVV10's lattice, as a stoichiometric and nonpolar one whose ending the learned potential PET-MAD chose. Both its sides were relaxed in r²SCAN+rVV10 before its lowest atoms were held. One formula unit was then put on top, in the lowest place that the potential found, as a model of a rough surface. A search with that potential then led to a lower form of its top, which DFT confirmed and relaxed. For this record DFT relaxed all but the 54 held atoms of the slab's 165 (Zr₃₃F₁₃₂), in a periodic cell of 12.59 by 12.59 Å at 75° (1.54 nm²) that is 35 Å high.", "dft": "Plane-wave PAW DFT in our DFT code, with a cutoff of 570 eV (around which the plane waves fade out), the Γ point alone, Gaussian smearing of 0.02 eV and a dipole correction. Each gas is one molecule in a box, at the same cutoff. Structures were converged on r²SCAN+rVV10's own forces, to 0.03 eV/Å unless a doubt says otherwise, by our optimiser, in which a learned potential only chooses the next point. Each energy is then a single point with a search for lower electronic states, magnetic ones included. The values in HSE06-D3(BJ), rev-vdW-DF2, RPBE and ωB97M-V are such single points on r²SCAN+rVV10's structures, and not those methods' own minima or saddles. RPBE has no dispersion term, so can put a state that dispersion binds, as it does a large adsorbed molecule, far too high.", "search": "Each changed surface was searched with the potential PET-MAD-S 1.6, learned from r²SCAN without spin, with D3(BJ) added, in 144 to 480 relaxations from random starts, short hot dynamics, ligands placed anew and hops of anions. Only forms in which every ligand is whole and bonded to the reacting atom, and no other metal atom has moved by over 1.6 Å, were counted. Those counts include a deeper search, from new starts and with more moves of anions, for the surface with 2 OCH₃ on its Zr atom and 2 F fewer and the surface without its Zr atom and 4 F. The vacancy was also searched without the limit on moves, which gained 0.1 eV at most. More starts were then made from these states' forms and their relatives' (with other ligands, or more or fewer, on this slab or a like one), and most were first relaxed and ranked with a second learned potential. Such a start led DFT to the given form of [the starting surface]. This record's counts and times leave out that ranking, and the starts that weren't kept. Molecules' shapes and spins were searched with the learned potential OrbMol-v2. DFT relaxed the lowest one or few of each, and its own lowest is given. A lower form may exist.", "crystal": "The bulk crystal is ZrF₄ in the space group C2/c, relaxed in r²SCAN+rVV10, with a 3×3×4 mesh of k-points."}, "known_errors": ["This sort missed our check against the temperatures at which chlorosilanes and TiCl₄ begin to etch fluoride powders, which tests only an order. Over 17 cases, the energy of an atom's whole removal from one flat face in r²SCAN+rVV10 put 28 of 38 like pairs (74%) in the measured order, where the mark was 75% and chance gives 50%. Those cases rest on seven slabs, and no other ligand or sort of surface was tested.", "A search with twice the effort and another seed led DFT to a form of one of the changed surfaces over 0.1 eV lower in 11 of 46 repeated cases (by up to 1.33 eV). Those repeats were made without any deeper search. On halides, slabs with 1.5 to 2.1 times the atoms changed 12 cases' energies by 0.076 eV on average (2.1% of their mean size), and by at most 0.22. VASP, on the same structures and where it found the same total moments, changed 26 cases' energies by 0.035 eV on average (1.3% of their mean size), and by at most 0.18. A finer k-mesh changed 24 cases' energies by 0.007 eV on average (0.2% of their mean size), and by at most 0.08.", "With two or more ligands on the atom, one search alone can miss a far lower form. ", "Molecules and crystals passed our check of the changes between like cases, against measured or tabulated enthalpies, which include the vibrations that these energies lack. r²SCAN+rVV10's mean errors, with their shares of the enthalpies' mean size, were 0.17 eV (5%) for 19 sublimations of halides, 0.10 eV (9%) for 13 gaseous dimers and adducts, 0.31 eV (33%) for 9 gas reactions that each exchange two to four F for Cl (half of it from InF₃ alone) and 0.33 eV (35%) for 4 reactions that form gaseous acetylacetonates. In the first two groups its values mostly lie above the enthalpies. On r²SCAN+rVV10's structures the four shares were 4, 8, 50 and 52% in HSE06-D3(BJ); 11, 10, 39 and 46% in rev-vdW-DF2; 43, 42, 41 and 53% in RPBE; 4, 5, 35 and 24% in ωB97M-V.", "Energies are electronic ones, extrapolated to no smearing, with no zero-point, thermal or entropy terms and no spin–orbit coupling. They hold for this slab and coverage, and the slab's size wasn't varied for this case.", "These are differences between minima. No barrier was calculated, nor any decomposition of the ligands, and each gas is the one written molecule, though some would condense or form larger ones."], "values": [{"quantity": "energy to take up the last ligand from its acid", "definition": "[the surface with 1 OCH₃ on its Zr atom and 1 F fewer] + CH₃OH → [the surface with 2 OCH₃ on its Zr atom and 2 F fewer] + HF", "eV": {"r²SCAN+rVV10": 0.12, "HSE06-D3(BJ)": 0.07, "rev-vdW-DF2": 0.09, "RPBE": 0.27, "ωB97M-V": 0.11}, "agreement": "The 4 methods with dispersion agree on the sign, and span 0.05 eV, or 42% of r²SCAN+rVV10's value. RPBE, without dispersion, has the same sign as r²SCAN+rVV10."}, {"quantity": "energy for the atom to leave with its ligands", "definition": "[the surface with 2 OCH₃ on its Zr atom and 2 F fewer] → [the surface without its Zr atom and 4 F] + ZrF₂(OCH₃)₂", "eV": {"r²SCAN+rVV10": 2.71, "HSE06-D3(BJ)": 2.27, "rev-vdW-DF2": 1.98, "RPBE": -0.03, "ωB97M-V": 2.69}, "agreement": "The 4 methods with dispersion agree on the sign, and span 0.73 eV, or 27% of r²SCAN+rVV10's value."}, {"quantity": "energy for the atom to leave as its plain halide", "definition": "[the starting surface] → [the surface without its Zr atom and 4 F] + ZrF₄", "eV": {"r²SCAN+rVV10": 2.1, "HSE06-D3(BJ)": 1.54, "rev-vdW-DF2": 1.21, "RPBE": -0.87, "ωB97M-V": 2.12}, "agreement": "The 4 methods with dispersion agree on the sign, and span 0.91 eV, or 43% of r²SCAN+rVV10's value. RPBE, without dispersion, has the opposite sign to r²SCAN+rVV10."}, {"quantity": "energy of the whole removal from this site", "definition": "[the starting surface] + 2 CH₃OH → [the surface without its Zr atom and 4 F] + ZrF₂(OCH₃)₂ + 2 HF", "eV": {"r²SCAN+rVV10": 2.93, "HSE06-D3(BJ)": 2.27, "rev-vdW-DF2": 1.98, "RPBE": 0.05, "ωB97M-V": 2.9}, "agreement": "The 4 methods with dispersion agree on the sign, and span 0.95 eV, or 32% of r²SCAN+rVV10's value. RPBE, without dispersion, has the same sign as r²SCAN+rVV10."}, {"quantity": "energy of the whole removal from the bulk crystal", "definition": "[one Zr atom's share of the bulk crystal] + 2 CH₃OH → ZrF₂(OCH₃)₂ + 2 HF", "eV": {"r²SCAN+rVV10": 3.43, "HSE06-D3(BJ)": 3.02, "rev-vdW-DF2": 2.66, "RPBE": 1.3, "ωB97M-V": 3.41}, "agreement": "The 4 methods with dispersion agree on the sign, and span 0.77 eV, or 22% of r²SCAN+rVV10's value. RPBE, without dispersion, has the same sign as r²SCAN+rVV10."}, {"quantity": "energy to take up the last ligand from another reagent", "definition": "[the surface with 1 OCH₃ on its Zr atom and 1 F fewer] + Si(CH₃)₃(OCH₃) → [the surface with 2 OCH₃ on its Zr atom and 2 F fewer] + SiF(CH₃)₃", "eV": {"r²SCAN+rVV10": -0.42, "HSE06-D3(BJ)": -0.43, "rev-vdW-DF2": -0.42, "RPBE": -0.35, "ωB97M-V": -0.41}, "agreement": "The 4 methods with dispersion agree on the sign, and span 0.02 eV, or 5% of r²SCAN+rVV10's value. RPBE, without dispersion, has the same sign as r²SCAN+rVV10."}, {"quantity": "energy of the whole removal from this site by that reagent", "definition": "[the starting surface] + 2 Si(CH₃)₃(OCH₃) → [the surface without its Zr atom and 4 F] + ZrF₂(OCH₃)₂ + 2 SiF(CH₃)₃", "eV": {"r²SCAN+rVV10": 1.84, "HSE06-D3(BJ)": 1.25, "rev-vdW-DF2": 0.97, "RPBE": -1.18, "ωB97M-V": 1.87}, "agreement": "The 4 methods with dispersion agree on the sign, and span 0.90 eV, or 49% of r²SCAN+rVV10's value. RPBE, without dispersion, has the opposite sign to r²SCAN+rVV10."}], "notes": ["HSE06-D3(BJ), rev-vdW-DF2 and above all RPBE put the prepared surface below the rebuilt one, which shifts their values wherever only one side is rebuilt.", "In the search for the surface with 1 OCH₃ on its Zr atom and 1 F fewer, the learned potential met a form 0.11 eV below its own lowest, in which a ligand was no longer bonded to the reacting atom, and which DFT didn't calculate. That form was passed over, so the state may be metastable."], "states": {"about": "All of these are r²SCAN+rVV10's, unless a key names another method. An atom's number is its place in the cell, and a bonded neighbour is any atom within about 1.3 times the sum of the covalent radii. A slab's gap and edges are those of the whole thin slab at its k-points, surface states and underside included, so they aren't the material's own. Where a molecule has no bound empty level, its LUMO is a state of its box. The dipole is the whole cell's, and is positive where its positive end is on top. Numbers differ from state to state. Positions are those of the reacting atom, its ligands and their bonded neighbours, or of the atoms around a vacancy, with the vacuum along +z.", "each": [{"state": "the starting surface", "formula": "Zr₃₃F₁₃₂", "other_starts_relaxed_by_dft_lie_higher_by_eV": [0.06], "bonded_neighbours_Å": {"Zr161": "F164 1.88, F146 2.00, F165 2.04, F162 2.07, F141 2.07, F163 2.08"}, "bonds_that_tie_it_to_the_surface_Å": {"Zr161": [2.0, 2.04, 2.07, 2.07, 2.08]}, "bader_charges_e": {"Zr161": 2.88}, "gap_eV": {"r²SCAN+rVV10": 5.35, "HSE06-D3(BJ)": 6.89}, "band_edges_from_the_vacuum_eV": {"r²SCAN+rVV10": {"highest_filled": -10.2, "lowest_empty": -4.84}, "HSE06-D3(BJ)": {"highest_filled": -11.37, "lowest_empty": -4.48}}, "dipole_e_Å": 0.36, "positions_Å": "F141 9.02 8.54 17.37; F146 10.94 7.50 18.76; Zr161 9.47 8.69 19.39; F162 7.69 9.72 19.18; F163 10.50 10.39 18.79; F164 9.75 8.88 21.24; F165 8.31 7.00 19.41"}, {"state": "the surface with 1 OCH₃ on its Zr atom and 1 F fewer", "formula": "Zr₃₃CH₃OF₁₃₁", "other_starts_relaxed_by_dft_lie_higher_by_eV": [0.06, 0.06, 0.11], "bonded_neighbours_Å": {"Zr161": "F163 1.88, F162 1.90, F146 2.07, F164 2.11, F141 2.16, O165 2.22"}, "bonds_that_tie_it_to_the_surface_Å": {"Zr161": [2.07, 2.11, 2.16]}, "ligands'_bonds_to_metal_atoms_Å": ["OCH₃: O165–Zr23 2.10, O165–Zr161 2.22"], "rise_from_its_starting_place_Å": 0.36, "bader_charges_e": {"Zr161": 2.84, "O165": -1.2, "sum over the ligands": -0.58}, "gap_eV": {"r²SCAN+rVV10": 4.33, "HSE06-D3(BJ)": 5.59}, "dipole_e_Å": 0.19}, {"state": "the surface with 2 OCH₃ on its Zr atom and 2 F fewer", "formula": "Zr₃₃C₂H₆O₂F₁₃₀", "other_starts_relaxed_by_dft_lie_higher_by_eV": [0.09, 0.2, 0.2], "bonded_neighbours_Å": {"Zr161": "O169 1.87, O164 2.26, F162 1.92, F146 2.09, F163 2.13, F141 2.19"}, "bonds_that_tie_it_to_the_surface_Å": {"Zr161": [2.09, 2.13, 2.19]}, "ligands'_bonds_to_metal_atoms_Å": ["OCH₃: O164–Zr23 2.08, O164–Zr161 2.26", "OCH₃: O169–Zr161 1.87"], "rise_from_its_starting_place_Å": 0.38, "bader_charges_e": {"Zr161": 2.77, "O164": -1.2, "O169": -1.18, "sum over the ligands": -1.09}, "gap_eV": {"r²SCAN+rVV10": 3.37, "HSE06-D3(BJ)": 4.55}, "band_edges_from_the_vacuum_eV": {"r²SCAN+rVV10": {"highest_filled": -7.91, "lowest_empty": -4.53}, "HSE06-D3(BJ)": {"highest_filled": -8.74, "lowest_empty": -4.19}}, "dipole_e_Å": 0.63, "positions_Å": "Zr23 11.18 11.17 17.04; F141 8.04 9.57 18.53; F146 10.54 7.78 18.12; Zr161 9.63 8.70 19.77; F162 8.87 9.89 21.06; F163 8.30 7.09 19.38; O164 10.73 10.49 18.95; C165 10.78 11.70 19.75; H166 11.20 12.54 19.16; H167 9.79 11.98 20.08; H168 11.46 11.54 20.59; O169 10.77 7.79 20.94; C170 11.61 6.95 21.70; H171 11.86 7.44 22.64; H172 11.10 6.01 21.90; H173 12.52 6.75 21.14"}, {"state": "CH₃OH", "formula": "CH₄O", "bonded_neighbours_Å": {"H1": "O2 0.96"}, "bader_charges_e": {"H1": 0.56, "O2": -1.11}}, {"state": "HF", "formula": "HF", "bonded_neighbours_Å": {"H1": "F2 0.92"}, "bader_charges_e": {"H1": 0.72, "F2": -0.72}}, {"state": "the surface without its Zr atom and 4 F", "formula": "Zr₃₂F₁₂₈", "other_starts_relaxed_by_dft_lie_higher_by_eV": [0.28], "bonded_neighbours_Å": {"F141": "Zr21 1.88", "F160": "Zr23 1.87", "Zr21": "F141 1.88, F142 1.91, F114 2.12, F111 2.14, F127 2.17, F110 2.21, F128 2.25", "Zr30": "F147 1.87, F128 2.02, F117 2.04, F134 2.04, F139 2.05, F109 2.12", "Zr26": "F148 1.87, F118 2.07, F122 2.08, F120 2.08, F125 2.10, F126 2.15, F121 2.20", "Zr22": "8 F at 2.07 to 2.14"}, "gap_eV": {"r²SCAN+rVV10": 5.56, "HSE06-D3(BJ)": 7.06}, "dipole_e_Å": 0.02, "positions_Å": "Zr21 5.99 9.62 17.95; Zr22 8.85 8.41 15.14; Zr26 12.36 7.21 17.04; Zr30 7.30 5.73 17.91; F141 6.92 10.15 19.50; F160 11.33 11.30 18.92"}, {"state": "ZrF₂(OCH₃)₂", "formula": "ZrC₂H₆O₂F₂", "bonded_neighbours_Å": {"Zr1": "O4 1.91, O9 1.91, F2 1.92, F3 1.92"}, "bader_charges_e": {"Zr1": 2.67, "F2": -0.72, "F3": -0.72, "O4": -1.24, "O9": -1.24}, "homo_lumo_gap_eV": {"r²SCAN+rVV10": 6.53, "HSE06-D3(BJ)": 7.3}, "positions_Å": "Zr1 8.06 7.62 9.52; F2 9.68 6.70 9.04; F3 6.71 6.34 10.01; O4 8.40 8.77 11.01; C5 8.62 9.72 12.00; H6 8.48 10.73 11.60; H7 7.92 9.57 12.83; H8 9.64 9.64 12.39; O9 7.45 8.63 8.01; C10 7.01 9.49 7.00; H11 7.74 9.52 6.19; H12 6.05 9.14 6.60; H13 6.88 10.50 7.39"}, {"state": "ZrF₄", "formula": "ZrF₄", "bonded_neighbours_Å": {"Zr1": "F5 1.90, F3 1.90, F2 1.90, F4 1.90"}, "bader_charges_e": {"Zr1": 2.75, "F5": -0.69}}, {"state": "Si(CH₃)₃(OCH₃)", "formula": "SiC₄H₁₂O", "bonded_neighbours_Å": {"Si1": "O14 1.65, C6 1.86, C10 1.87, C2 1.87"}, "bader_charges_e": {"Si1": 3.05, "C10": -0.73, "O14": -1.42}}, {"state": "SiF(CH₃)₃", "formula": "SiC₃H₉F", "bonded_neighbours_Å": {"Si1": "F2 1.61, C11 1.86, C3 1.86, C7 1.86"}, "bader_charges_e": {"Si1": 3.06, "F2": -0.88, "C11": -0.75}}]}, "run_times": ["r²SCAN+rVV10 relaxation in our DFT code, with the learned potential PET-MAD choosing the steps, 14 runs (160 to 173 atoms): 61 to 344 s each on 16 vCPUs (AMD EPYC, AMD EPYC 9755, Intel Xeon).", "r²SCAN+rVV10 single point in our DFT code, with a search for lower electronic states, 14 runs (160 to 173 atoms): 142 to 474 s each on 16 vCPUs (AMD EPYC, AMD EPYC 9755, Intel Xeon).", "search for low forms with the learned potential PET-MAD and D3(BJ), 7 runs (160 to 173 atoms): 2,609 to 6,013 s each on 16 vCPUs (AMD EPYC, Intel Xeon).", "search for low forms with the learned potential PET-MAD and D3(BJ) (165 atoms): 3,458 s on 32 vCPUs (AMD EPYC).", "rev-vdW-DF2 single point in our DFT code, with a search for lower electronic states, 5 runs (160 to 173 atoms): 81 to 250 s each on 16 vCPUs (AMD EPYC, AMD EPYC 9755, Intel Xeon).", "RPBE single point in our DFT code, with a search for lower electronic states, 5 runs (160 to 173 atoms): 76 to 146 s each on 16 vCPUs (AMD EPYC, AMD EPYC 9755).", "HSE06-D3(BJ) single point in our DFT code, with a search for lower electronic states, 2 runs (165 to 173 atoms): 23 to 27 s each on one H100.", "ωB97M-V single point in our DFT code, with a search for lower electronic states, 3 runs (165 to 173 atoms): 79 to 88 s each on one H100.", "HSE06-D3(BJ) single point in our DFT code, with a search for lower electronic states (169 atoms): 712 s on 16 vCPUs (AMD EPYC).", "a run of our DFT code that needed more memory (169 atoms): 1,349 s on 16 vCPUs (Intel Xeon).", "search for a molecule's low forms with the learned potential OrbMol-v2, 6 runs (2 to 18 atoms): 9 to 34 s each on 8 vCPUs (AMD EPYC, Intel Xeon).", "r²SCAN+rVV10 relaxation of a molecule in our DFT code, with the learned potential OrbMol-v2 choosing the steps, 6 runs (2 to 18 atoms): 12 to 36 s each on 16 vCPUs (AMD EPYC).", "r²SCAN+rVV10 single point of a molecule in our DFT code, with a search for lower electronic states, 6 runs (2 to 18 atoms): 32 to 233 s each on 8 vCPUs (AMD EPYC, Intel Xeon).", "rev-vdW-DF2 single point of a molecule in our DFT code, with a search for lower electronic states, 6 runs (2 to 18 atoms): 18 to 117 s each on 8 vCPUs (AMD EPYC, Intel Xeon).", "RPBE single point of a molecule in our DFT code, with a search for lower electronic states, 6 runs (2 to 18 atoms): 9 to 66 s each on 8 vCPUs (AMD EPYC, Intel Xeon).", "HSE06-D3(BJ) single point of a molecule in our DFT code, with a search for lower electronic states, 3 runs (2 to 14 atoms): 19 to 38 s each on 8 vCPUs (AMD EPYC).", "ωB97M-V single point of a molecule in our DFT code, with a search for lower electronic states, 2 runs (2 to 6 atoms): 66 to 80 s each on 8 vCPUs (AMD EPYC).", "HSE06-D3(BJ) single point in our DFT code, with a search for lower electronic states, 2 runs (160 atoms): 21 to 22 s each on one H200.", "ωB97M-V single point in our DFT code, with a search for lower electronic states, 2 runs (160 atoms): 59 to 61 s each on one H200.", "HSE06-D3(BJ) single point of a molecule in our DFT code, with a search for lower electronic states (13 atoms): 41 s on 16 vCPUs (AMD EPYC).", "ωB97M-V single point of a molecule in our DFT code, with a search for lower electronic states (13 atoms): 123 s on 16 vCPUs (AMD EPYC).", "HSE06-D3(BJ) single point of a molecule in our DFT code, with a search for lower electronic states, 2 runs (5 to 18 atoms): 10 to 12 s each on one H200.", "ωB97M-V single point of a molecule in our DFT code, with a search for lower electronic states, 3 runs (5 to 18 atoms): 14 to 20 s each on one H200.", "a run of our DFT code that needed more memory (14 atoms): 55 s on 8 vCPUs (AMD EPYC).", "r²SCAN+rVV10 single point of the bulk crystal in our DFT code, with a search for lower electronic states (30 atoms): 18 s on 16 vCPUs (AMD EPYC).", "rev-vdW-DF2 single point of the bulk crystal in our DFT code, with a search for lower electronic states (30 atoms): 11 s on 16 vCPUs (AMD EPYC).", "RPBE single point of the bulk crystal in our DFT code, with a search for lower electronic states (30 atoms): 10 s on 16 vCPUs (AMD EPYC).", "HSE06-D3(BJ) single point of the bulk crystal in our DFT code, with a search for lower electronic states (30 atoms): 23 s on one H200.", "ωB97M-V single point of the bulk crystal in our DFT code, with a search for lower electronic states (30 atoms): 36 s on one H200."]}